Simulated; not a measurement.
{"formula": "ScHf2Fe4Si4", "space_group": "C2/m", "property": "orbital make-up of the electronic states", "method": {"name": "r²SCAN, with Löwdin's projections of the states", "program": "our DFT code", "known_error": "In our tests on 61 crystals, our DFT code and VASP agreed within 0.05 eV on a centre and 1 point on a share nine times in ten, but another choice of orbitals often changes a share by 10 to 60% of itself, and typically moves a centre by 0.1 eV, or by 0.3 for an early metal's d and 0.7 for a metal's p."}, "notes": ["Our DFT code projects the states on free atoms' orbitals, made orthogonal by Löwdin's method, and our own script averages over energy, so counts and shares are approximate.", "A shell's centre is the mean energy of the middle 80% of its filled states, over all its element's atoms, and its marks are the means around their 10% and 90% points. Its count includes its share of the bonds, so a formally empty shell has one too.", "Energies are from the Fermi level, and states are counted down to −12 eV, or −17 for Sc 3d, Hf 5d and Si 3p. A shell may have gaps between its marks, so its centre is a mean and needn't be a level. Weight in a distant band can pull a mark far out, and the centre too.", "Densities of states are of both spins, and are converged to about 5%, except beside narrow peaks and in dips. Those at the Fermi level are averaged over about 0.1 eV, so beside a steep edge they take in its tail.", "The rest of the states lies in shells that aren't named, such as most elements' outer s, or in no orbital, as between the atoms. Most metals' empty p shells aren't projected on, so their neighbours' counts and shares take in part of that weight.", "The d shell of Sc is wide enough to take in part of the neighbours' states, so its weight in the filled states and at the Fermi level can be too high.", "These states are calculated without spin–orbit coupling, which would split Hf 5d.", "The remaining notes are on the crystal's structure and ground state.", "r²SCAN puts the magnetic metals Cr, Fe and Co too low in energy beside many of their compounds, so one that has been made can seem unstable, most of all where that element is among its competing phases.", "r²SCAN can give a metal moments that are too large, or that the real one lacks, and can choose the wrong order."], "values": {"filled_shells": {"Sc 3d": {"electrons_per_atom": 1.9, "centre_eV": -2.25, "lower_mark_eV": -6.1, "upper_mark_eV": -0.5}, "Hf 5d": {"electrons_per_atom": 3.2, "centre_eV": -2.92, "lower_mark_eV": -7.5, "upper_mark_eV": -0.7}, "Fe 3d": {"electrons_per_atom": 6.9, "centre_eV": -2.49, "lower_mark_eV": -4.5, "upper_mark_eV": -0.8}, "Si 3p": {"electrons_per_atom": 3.1, "centre_eV": -3.63, "lower_mark_eV": -6.2, "upper_mark_eV": -1.3}}, "states_at_the_fermi_level_per_eV_per_atom": 0.21, "mean_states_per_eV_per_atom_in_ranges_from_the_fermi_level": {"−1.5 to 0 eV": 0.76, "−0.3 to 0 eV": 0.32, "0 to 0.3 eV": 0.4, "0 to 1.5 eV": 0.63}, "shares_at_the_fermi_level_percent": {"Fe 3d": 49, "Hf 5d": 17, "Sc 3d": 14, "Si 3p": 12, "the rest": 8}, "states_at_the_fermi_level_per_eV_per_atom_of_its_element": {"Sc 3d": 0.32, "Hf 5d": 0.21, "Fe 3d": 0.29, "Si 3p": 0.072}}, "structure": {"cell": {"a": 14.115, "b": 3.892, "c": 6.541, "beta": 116.67}, "sites": [["Sc", "2a", 0, 0, 0], ["Hf", "4i", 0.1239, 0, 0.5993], ["Fe", "4i", 0.3131, 0, 0.0043], ["Fe", "4i", 0.3282, 0, 0.6403], ["Si", "4i", 0.2208, 0, 0.2407], ["Si", "4i", 0.495, 0, 0.3056]], "relaxed_in": "r²SCAN", "starting_structure": "a calculated one from the Open Quantum Materials Database"}, "ground_state": {"method": "r²SCAN", "program": "our DFT code", "energy_above_hull_meV_per_atom": 30, "magnetic_order": "antiferromagnetic"}, "notes_on_the_results": {"notes": ["Within 1.5 eV of the Fermi level the density of states, per eV and atom and averaged over about 0.1 eV, is highest (1.20) at −1.35 eV. Within 1.5 eV of the Fermi level it is lowest (0.21) at the Fermi level.", "The remaining notes are on the crystal's structure and ground state.", "The crystal's relaxation began in space group Immm with 11 atoms in the primitive cell, and didn't keep that symmetry.", "Against the structure on which the magnetic orders were first compared, the lowest one's relaxation shifts atoms by up to 0.16 Å."]}, "run_times": {"this_property": ["Our DFT code, r²SCAN single point with density of states (22 atoms, 10×10×10 k-mesh, 18×18×18 k-mesh for the density of states, spin-polarised): 28 min on 16 vCPUs (AMD EPYC)."]}}